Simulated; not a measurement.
{"formula": "NbPdPt", "space_group": "Cmcm", "property": "plasma frequency and Fermi velocity", "method": {"name": "r²SCAN", "program": "The DFT code and BoltzTraP2 26.3.1", "known_error": "In our tests on 28 metals, its plasma frequencies missed the measured ones by 13% in the median and were mostly too high, most of all in the magnets Fe and FeSn, at 1.7 and 2.6 times the measured."}, "notes": ["BoltzTraP2 interpolated the bands from 375 irreducible k-points. The sums over the Fermi surface are at 300 K, without spin–orbit coupling. The plasma frequency is Drude's, unscreened. All electrons are taken to have one mean free path λ, which isn't calculated. Correlations that make electrons heavier are left out."], "structure": {"cell": {"a": 2.801, "b": 14.705, "c": 4.56}, "sites": [["Nb", "4c", 0, 0.1119, 0.25], ["Pd", "4c", 0, 0.7769, 0.25], ["Pt", "4c", 0, 0.4455, 0.25]], "relaxed_in": "r²SCAN", "starting_structure": "a calculated one from the Open Quantum Materials Database"}, "values": {"plasma_frequency_eV": 5.43, "rms_fermi_velocity_1e5_m_per_s": 6.16, "resistivity_times_mean_free_path_1e-16_ohm_m2": 10.7, "lowest_plasma_frequency_eV": 3.84, "highest_plasma_frequency_eV": 7.54, "resistivity_times_mean_free_path_along_best_axis_1e-16_ohm_m2": 5.58, "resistivity_times_mean_free_path_along_worst_axis_1e-16_ohm_m2": 21.3}, "ground_state": {"method": "r²SCAN", "program": "dft", "energy_above_hull_meV_per_atom": 0, "magnetic_order": "none"}, "notes_on_the_results": {"notes": ["The plasma frequency is 7.54 eV along a, 4.10 along c and 3.84 along b, with a root mean square of 5.43. On their own k-mesh, these sums have 0.47 states per eV and atom at the Fermi level.", "The resistivity times λ is 5.58 × 10⁻¹⁶ Ω m² along a, 18.1 along c and 21.3 along b, with a harmonic mean of 10.7."]}, "run_times": {"this_property": ["r²SCAN single point with band energies, 2 runs (6 atoms, 450 k-points): 17 s (bands at 159 k-points) and 29 s (bands at 320 k-points) on 4 vCPUs (AMD EPYC).", "r²SCAN single point with band energies (6 atoms, 450 k-points, bands at 375 k-points): 7 s on 16 vCPUs (AMD EPYC).", "BoltzTraP2, band interpolation and Boltzmann transport, 2 runs (6 atoms, 7 bands): 8 s (159 irreducible k-points) and 9 s (375 irreducible k-points) on 4 vCPUs (AMD EPYC).", "Together these used 6.1 vCPU-minutes."]}}